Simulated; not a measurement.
{"formula": "CeYbS3", "space_group": "Cmcm", "property": "Bader charges", "method": {"name": "r²SCAN, with Bader's analysis of the density", "program": "our DFT code", "known_error": "In our tests on over 100 crystals, our DFT code's and VASP's mean charges of an element differed by 0.01 e in the median, and by about 0.3 e at most, in perchlorates, where our DFT code's match a calculation with all the electrons."}, "notes": ["A Bader charge is not an oxidation state: in a salt it's usually smaller, and in an alloy it also counts how the atoms share the space.", "Our own script averages the atoms' charges, and gives any maximum of the density on a bond between two like atoms of a non-metal or metalloid to those atoms.", "The values leave out spin–orbit coupling.", "The remaining notes are on the crystal's structure and ground state.", "r²SCAN leaves the 4f electron of trivalent Ce at the Fermi level, which can make an insulator a metal. A partly filled 4f shell has several states in r²SCAN, and a calculation can end in one that is up to 0.1 eV per atom above the lowest. r²SCAN binds trivalent Yb too weakly, by about 0.6 eV for each Yb atom beyond its usual error, and divalent YbCl₂ by 0.4, in our tests against measurement. It also puts Yb's filled 4f levels too high, which narrows the gap of a compound of divalent Yb or closes it.", "r²SCAN can give a metal moments that are too large, or that the real one lacks, and can choose the wrong order."], "caution": "Some of these results are doubtful; see the notes after them.", "structure": {"cell": {"a": 3.898, "b": 12.758, "c": 9.374}, "sites": [["Ce", "4c", 0, 0.2516, 0.25], ["Yb", "4a", 0, 0, 0], ["S", "4c", 0, 0.9049, 0.25], ["S", "8f", 0, 0.3565, 0.566]], "relaxed_in": "r²SCAN", "starting_structure": "a calculated one from the Materials Project"}, "values": {"mean_charges_e": null}, "ground_state": {"method": "r²SCAN", "program": "our DFT code", "energy_above_hull_meV_per_atom": 0, "magnetic_order": "antiferromagnetic"}, "notes_on_the_results": {"notes": ["A run for this analysis departs from the ground state's: a moment differs by 1.40 μB. So one of the two isn't converged, or they are in different states. For that reason its figures, which follow, don't count as the crystal's values.", "Bader charges, in e, as each element's mean: Ce +1.96, Yb +1.79 and S −1.25.", "The atoms' regions have mean volumes, in Å³, of: Ce 19.3, Yb 14.6 and S 27.5.", "The remaining notes are on the crystal's structure and ground state.", "With an open 4f shell on Yb, the crystal may really have a gap: in our tests r²SCAN left none in NaYbS₂, to which HSE06 gave 2.2 eV."]}, "run_times": {"this_property": ["Our DFT code, r²SCAN single point with Bader charges (20 atoms, 240 k-points, spin-polarised): 32 min on 16 vCPUs (AMD EPYC)."]}}